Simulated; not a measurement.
{"formula": "CaAu2Al3", "space_group": "C2/m", "property": "electric field gradients and quadrupole couplings", "method": {"name": "r²SCAN", "program": "dft", "known_error": "These runs use's own PAW data, which differ from the ground state's."}, "notes": ["The gradients are for atoms at rest. Vzz is the tensor's principal value of largest size. A coupling is the size of eQVzz/h, for the isotope's tabulated quadrupole moment Q (Stone, IAEA, INDC(NDS)-0833, 2021). A site's number counts its element's sites in the structure's order.", "Spin–orbit coupling is left out, which can move the gradients at and beside Au. In our tests it moved some heavy elements' by next to nothing, and Bi's in Bi₂Se₃ by over half."], "caution": "Some of these results are doubtful; see the notes after them.", "values": {"sites": {"Ca1": {"Vzz_1e21_V_per_m2": -0.74, "asymmetry": 0.96, "isotope": "43Ca", "quadrupole_coupling_size_MHz": 0.729, "highest_NQR_line_MHz": 0.141}, "Ca2": {"Vzz_1e21_V_per_m2": 1.2, "asymmetry": 0.44, "isotope": "43Ca", "quadrupole_coupling_size_MHz": 1.18, "highest_NQR_line_MHz": 0.249}, "Au1": {"Vzz_1e21_V_per_m2": 9.95, "asymmetry": 0.78, "Vzz_axis": "at 55° to its shortest bond (to Al)", "isotope": "197Au", "quadrupole_coupling_size_MHz": 132, "highest_NQR_line_MHz": 72.1}, "Au2": {"Vzz_1e21_V_per_m2": 8.39, "asymmetry": 0.16, "Vzz_axis": "at 21° to its shortest bond (to Al)", "isotope": "197Au", "quadrupole_coupling_size_MHz": 111, "highest_NQR_line_MHz": 55.7}, "Au3": {"Vzz_1e21_V_per_m2": -8.66, "asymmetry": 0.04, "Vzz_axis": "towards a neighbouring Al", "isotope": "197Au", "quadrupole_coupling_size_MHz": 115, "highest_NQR_line_MHz": 57.3}, "Al1": {"Vzz_1e21_V_per_m2": -1.87, "asymmetry": 0.22, "isotope": "27Al", "quadrupole_coupling_size_MHz": 6.63, "highest_NQR_line_MHz": 1.97}, "Al2": {"Vzz_1e21_V_per_m2": 2.2, "asymmetry": 0.26, "isotope": "27Al", "quadrupole_coupling_size_MHz": 7.8, "highest_NQR_line_MHz": 2.31}, "Al3": {"Vzz_1e21_V_per_m2": -0.99, "asymmetry": 0.27, "isotope": "27Al", "quadrupole_coupling_size_MHz": 3.51, "highest_NQR_line_MHz": 1.04}, "Al4": {"Vzz_1e21_V_per_m2": -0.88, "asymmetry": 0.12, "isotope": "27Al", "quadrupole_coupling_size_MHz": 3.13, "highest_NQR_line_MHz": 0.935}, "Al5": {"Vzz_1e21_V_per_m2": -0.96, "asymmetry": 0.16, "isotope": "27Al", "quadrupole_coupling_size_MHz": 3.41, "highest_NQR_line_MHz": 1.02}}}, "structure": {"cell": {"a": 16.853, "b": 4.203, "c": 10.328, "beta": 107.34}, "sites": [["Ca", "2a", 0, 0, 0], ["Ca", "4i", 0.1563, 0, 0.7042], ["Au", "4i", 0.1998, 0, 0.1284], ["Au", "4i", 0.3578, 0, 0.5432], ["Au", "4i", 0.4725, 0, 0.2174], ["Al", "2d", 0, 0.5, 0.5], ["Al", "4i", 0.0415, 0, 0.3595], ["Al", "4i", 0.2125, 0, 0.3863], ["Al", "4i", 0.3272, 0, 0.0339], ["Al", "4i", 0.3719, 0, 0.7998]], "relaxed_in": "r²SCAN", "starting_structure": "a calculated one from the Alexandria database"}, "ground_state": {"method": "r²SCAN", "program": "dft", "energy_above_hull_meV_per_atom": 23, "magnetic_order": "none"}, "notes_on_the_results": {"notes": ["At Au1, a coarser mesh of k-points changes the gradient by 7%.", "At Au2, a coarser mesh of k-points changes the gradient by 9%.", "By Löwdin's projections in the DFT code, Au1's d orbitals hold 9.56 electrons, and dxy + dx²−y² − (dxz + dyz)/2 − dz² is −0.06, with z along the axis of Vzz; Au2's d orbitals hold 9.53 electrons, and dxy + dx²−y² − (dxz + dyz)/2 − dz² is −0.02, with z along the axis of Vzz; Au3's d orbitals hold 9.59 electrons, and dxy + dx²−y² − (dxz + dyz)/2 − dz² is 0.00, with z along the axis of Vzz. These counts move charge from anions to cations, so they compare only between sites with like neighbours, and to about 0.03 electron. A positive imbalance makes Vzz more positive, but uneven p orbitals, which aren't counted, often outweigh it.", "The gradient at Au1, Au2 and Au3 is less sure than the known error says. Those of linear gold(I) were 11 to 38% too small, and those of square-planar gold(III) up to 1.9 mm/s off, most of all where the measured one is near zero.", "At Ca1, Ca2, Al1, Al2, Al3, Al4 and Al5, a coarser mesh of k-points may change the gradient by up to a quarter, or by 0.04 × 10²¹ V/m² where it is small.", "Where the asymmetry is near 1, Vzz's sign and axis say little."]}, "run_times": {"this_property": ["r²SCAN single point with electric field gradients (18 atoms, 648 k-points): 88 s on 16 vCPUs (Intel Xeon).", "r²SCAN single point with electric field gradients on a coarser k-mesh as a check (18 atoms, 288 k-points): 2.3 min on 4 vCPUs (Intel Xeon).", "r²SCAN single point (18 atoms, 288 k-points): 25 s on 16 vCPUs (AMD EPYC).", "Together these used 39 vCPU-minutes."]}}